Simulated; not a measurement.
{"formula": "Pa6NCl15", "space_group": "Im-3m", "property": "a calculation that gave no result", "of": {"calculation": "a calculation of field gradients", "settings": {"element": "Cl", "spin_orbit": false}}, "method": {"name": "a calculation of field gradients, for the crystal as relaxed in r²SCAN+rVV10", "program": "dft"}, "notes": ["The remaining notes are on the crystal's structure and ground state.", "Few compounds of Pa have been made, so a missing competing phase is likelier than usual.", "A partly filled 5f shell has several states in r²SCAN, and a calculation can end in one that is up to 0.1 eV per atom above the lowest, with another gap and another ranking of the magnetic orders.", "r²SCAN puts the filled 5f levels of protactinium too high and the empty ones too low, so the real gap may be much wider than r²SCAN's, as it was by 1.5 to 2 eV in our tests of three dioxides.", "With spin–orbit coupling a gap in r²SCAN+rVV10 is usually too narrow, so it needn't be nearer the real one than the gap without.", "r²SCAN+rVV10 can choose the wrong magnetic order, or give one to a crystal that really has none."], "caution": "The crystal's structure or ground state is in some doubt; see the notes after the results.", "structure": {"cell": {"a": 10.496}, "sites": [["Pa", "12e", 0.2336, 0, 0], ["N", "2a", 0, 0, 0], ["Cl", "6b", 0, 0.5, 0.5], ["Cl", "24h", 0, 0.2567, 0.2567]], "relaxed_in": "r²SCAN+rVV10", "starting_structure": "a calculated one from the Alexandria database"}, "ground_state": {"method": "r²SCAN+rVV10", "program": "dft", "energy_above_hull_meV_per_atom": 106, "magnetic_order": "ferromagnetic", "kind_of_order_is_decided_in_this_method": false}, "notes_on_the_results": {"notes": ["The electrons settled in another state when they were calculated again.", "The remaining notes are on the crystal's structure and ground state.", "The ground state's moments on protactinium are the spins alone, without the orbital moments that spin–orbit coupling brings. The real moments on protactinium, and their order, may be quite different, or they may vanish.", "The magnetic order is undecided, since the lowest states are too close to rank with confidence."]}, "run_times": {"this_calculation": ["r²SCAN+rVV10 single point with electric field gradients, 2 runs (22 atoms, 6×6×6 k-mesh, spin-polarised): 94 s to 3.4 min each on 16 vCPUs (Intel Xeon)."]}}